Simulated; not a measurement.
{"formula": "V2MoB4", "space_group": "Immm", "property": "plasma frequency and Fermi velocity", "method": {"name": "r²SCAN", "program": "Our DFT code and BoltzTraP2 26.3.1", "known_error": "In our tests on 28 metals, its plasma frequencies missed the measured ones by 13% in the median and were mostly too high, most of all in the magnets Fe and FeSn, at 1.7 and 2.6 times the measured."}, "notes": ["BoltzTraP2 interpolated the bands from 534 irreducible k-points. The sums over the Fermi surface are at 300 K, without spin–orbit coupling. The plasma frequency is Drude's, unscreened. All electrons are taken to have one mean free path λ, which isn't calculated. Correlations that make electrons heavier are left out."], "values": {"plasma_frequency_eV": 5.11, "rms_fermi_velocity_1e5_m_per_s": 4.9, "resistivity_times_mean_free_path_1e-16_ohm_m2": 9.79, "lowest_plasma_frequency_eV": 4.58, "highest_plasma_frequency_eV": 5.58, "resistivity_times_mean_free_path_along_best_axis_1e-16_ohm_m2": 8.06, "resistivity_times_mean_free_path_along_worst_axis_1e-16_ohm_m2": 12.3}, "structure": {"cell": {"a": 3.009, "b": 3.087, "c": 13.321}, "sites": [["V", "4i", 0, 0, 0.1873], ["Mo", "2b", 0, 0.5, 0.5], ["B", "4i", 0, 0, 0.359], ["B", "4j", 0.5, 0, 0.4313]], "relaxed_in": "r²SCAN", "starting_structure": "a calculated one from the Alexandria database"}, "ground_state": {"method": "r²SCAN", "program": "our DFT code", "energy_above_hull_meV_per_atom": 52, "magnetic_order": "none"}, "repeats": [{"of": "a sum over the Fermi surface", "report": ["Fermi surface at 300 K, on the structure that our DFT code relaxed, by BoltzTraP2 on VASP's bands in r²SCAN without spin–orbit coupling.", "The plasma frequency is 5.58 eV along a, 5.13 along c and 4.58 along b, with a root mean square of 5.11. The root-mean-square velocity is 4.89 × 10⁵ m/s. On its own k-mesh and at 300 K, this sum has 0.37 states per eV and atom at the Fermi level.", "With one mean free path for all electrons, the resistivity times that path is 8.05 × 10⁻¹⁶ Ω m² along a, 9.90 along c and 12.3 along b, with a harmonic mean of 9.78.", "Each run chooses its own uniform k-mesh, which here has 3,456 points, so part of any difference from another run may be the mesh's."], "run_times": {"this_calculation": ["BoltzTraP2, band interpolation and Boltzmann transport, 2 runs (7 atoms, 5 bands): 8 s (192 irreducible k-points) and 9 s (534 irreducible k-points) on 4 vCPUs (AMD EPYC)."]}}], "notes_on_the_results": {"notes": ["The plasma frequency is 5.58 eV along a, 5.13 along c and 4.58 along b, with a root mean square of 5.11. On their own k-mesh, these sums have 0.37 states per eV and atom at the Fermi level.", "The resistivity times λ is 8.06 × 10⁻¹⁶ Ω m² along a, 9.89 along c and 12.3 along b, with a harmonic mean of 9.79."]}, "run_times": {"this_property": ["Our DFT code, r²SCAN single point with band energies, 2 runs (7 atoms, 675 k-points): 11 s (bands at 192 k-points) and 13 s (bands at 320 k-points) on 4 vCPUs (AMD EPYC).", "Our DFT code, r²SCAN single point with band energies (7 atoms, 675 k-points, bands at 534 k-points): 7 s on 16 vCPUs (AMD EPYC).", "BoltzTraP2, band interpolation and Boltzmann transport, 2 runs (7 atoms, 5 bands): 8 s (534 irreducible k-points) and 9 s (192 irreducible k-points) on 4 vCPUs (AMD EPYC).", "Together these used 4.6 vCPU-minutes."]}}